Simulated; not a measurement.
{"formula": "Li2In2SiSe6", "space_group": "Cc", "property": "point defect", "of": {"defect": "Li vacancy", "site": ["Li", "4a", 0, 0.1016, 0]}, "method": {"name": "DD-RSH-CAM supercell at one k-point, with the atoms held where r²SCAN+rVV10 left them after a search in PBEsol, and corrected for its size", "program": "VASP 6.6.1, with our DFT code for the band gap and the permittivities, and pydefect 0.10.1 for the correction"}, "notes": ["The remaining notes are on the crystal's structure and ground state.", "The gap in r²SCAN+rVV10 is typically 20 to 30% too narrow, by our tests."], "caution": "Some of these results are doubtful; see the notes after them.", "values": {"host_band_gap_eV": 3.0, "stable_charges": [0, -1], "further_charges_may_be_stable": true, "transition_levels": [{"charges": "0/-1", "above_valence_band_eV": 0.71, "below_conduction_band_eV": 2.29}]}, "structure": {"cell": {"a": 12.67, "b": 7.368, "c": 12.614, "beta": 109.92}, "sites": [["Li", "4a", 0, 0.1016, 0], ["Li", "4a", 0.2102, 0.3007, 0.6654], ["In", "4a", 0.0222, 0.4035, 0.3127], ["In", "4a", 0.3441, 0.0674, 0.0095], ["Si", "4a", 0.2749, 0.2328, 0.2516], ["Se", "4a", 0.0178, 0.2544, 0.4978], ["Se", "4a", 0.1979, 0.2638, 0.0627], ["Se", "4a", 0.2044, 0.0191, 0.8029], ["Se", "4a", 0.2305, 0.4795, 0.335], ["Se", "4a", 0.3959, 0.2364, 0.6222], ["Se", "4a", 0.4635, 0.2485, 0.3021]], "relaxed_in": "r²SCAN+rVV10", "starting_structure": "a measured one from the Crystallography Open Database"}, "ground_state": {"method": "r²SCAN+rVV10", "program": "our DFT code", "energy_above_hull_meV_per_atom": 0, "magnetic_order": "none"}, "notes_on_the_results": {"notes": ["Charges from +1 to −1 were calculated, in a supercell of 66 atoms whose images lie 12.6 Å apart. There, at one mean-value k-point, away from Γ, VASP relaxed eight defect structures with PBEsol, and then, with r²SCAN+rVV10, the best at each charge that the defect held. A relaxation stops, often at its first step in the second functional, once it is predicted to gain under 4 meV more in the first or 8 meV in the second, and that gain is counted. One that runs out of steps may have up to 50 meV left. The size correction (after Kumagai and Oba) uses a static permittivity of 8.8 to 10.7 by axis. Of two sites it is on the one that is lowest at a charge of −1, by 0.04 eV in PBEsol. Its other charges were started only there, and on another site its levels may differ.", "VASP then ran DD-RSH-CAM on three of the defect's structures and on the perfect cell, with the atoms held. Those are the states that were stable in r²SCAN or might become so, and the hybrid hasn't tested any other charge. The valence-band top is the perfect cell's highest level, moved by r²SCAN's step from its k-point to the true top, and the gap of 3.0 eV is DD-RSH-CAM's by our DFT code. DD-RSH-CAM's share of exact exchange falls from 100% at short range to 18% at long range, which is the inverse of the crystal's electronic permittivity, and is half way between at 0.4 Å.", "As the Fermi level rises through the gap, the defect's charge goes from 0 to −1. (0/−1) lies 0.71 eV above the valence-band top and 2.29 eV below the conduction-band bottom. No positive state was found to be stable in the gap (but no starting structure put a second hole into the first one's distortion).", "Counting from the valence-band top, the study from r²SCAN+rVV10's energies, in HSE06's gap of 2.5 eV, has (0/−1) at 0.61 eV. That puts (0/−1) 1.85 eV below HSE06's conduction-band bottom. That study's energy at a charge of 0 isn't plain r²SCAN's, whose self-interaction tends to spread a carrier. The trapped hole's energy is taken from its orbital, as calculated in the same structure without that carrier.", "At a charge of −1, its 4 nearest Se (at first 2.63 Å away) move about 0.05 Å inwards. At a charge of 0, with one unpaired electron and 88% of the atoms' spin on two Se, its 4 nearest Se (at first 2.63 Å away) move by up to 0.4 Å outwards and 0.1 Å inwards.", "With self-interaction taken out, the study in r²SCAN traps a hole 0.61 eV from the valence-band top, at a charge of 0. Methods can differ by half an eV or more on such a carrier, even on one structure.", "The study in r²SCAN has these doubts, which the hybrid hasn't tested. With the Fermi level at the valence-band top, In on Li's site and a distant vacancy of In together cost 1.3 eV less, so there this vacancy may turn into such a pair."], "on_the_method": {"known_error": "This sort of defect wasn't checked systematically, but donors' levels deeper than 0.1 eV were 0.4 eV from measured ones on average, and anion vacancies' 0.2 eV."}}, "run_times": {"this_property": ["Our DFT code, r²SCAN DFPT permittivity and Born charges with their ground state (22 atoms, 30 k-points, further k-points of its own for the field's response): 79 s on 16 vCPUs (AMD EPYC).", "Our DFT code, RPA@r²SCAN dielectric matrix at one q-point with its ground state (22 atoms, 3 k-points, 2,309 empty bands, 100 eV screening cutoff): 2.0 min on 16 vCPUs (AMD EPYC).", "Our DFT code, DD-RSH-CAM single point (22 atoms, 24 k-points): 2.0 min on 32 vCPUs (AMD EPYC).", "Our DFT code, r²SCAN single point (22 atoms, 24 k-points): 23 s on 4 vCPUs (AMD EPYC).", "Our DFT code, r²SCAN single point (22 atoms, 75 k-points): 15 s on 16 vCPUs (AMD EPYC).", "Our DFT code, r²SCAN single point with band energies (22 atoms, 24 k-points, bands at 54 k-points): 36 s on 16 vCPUs (Intel Xeon).", "Our DFT code, r²SCAN single point with band energies (22 atoms, 24 k-points, bands at 5 k-points): 22 s on 4 vCPUs (AMD EPYC).", "Our DFT code, HSE06 single point (22 atoms, 24 k-points): 2.8 min on 32 vCPUs (Intel Xeon).", "Our DFT code, r²SCAN single point with band energies (22 atoms, 32 k-points, bands at 4 k-points): 57 s on 4 vCPUs (Intel Xeon).", "Our DFT code, r²SCAN DFPT Γ-point phonons, permittivity and Born charges with their ground state (22 atoms, 30 k-points, further k-points of its own for the field's response): 7.0 min on 16 vCPUs (Intel Xeon).", "pydefect, finite-size charge corrections, 19 runs: 2 to 4 s each on 4 vCPUs, summing to 44 s.", "Its runs, timed or not, include those on the perfect crystal, and the semilocal search for the defect's structures."]}}